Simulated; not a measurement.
{"material": "amorphous SiO₂/largely crystalline HfO₂ with an oxide layer of 75% Li and 25% Ga", "family": "dipole layers between amorphous silica and largely crystalline hafnia", "design": {"dopant": "Li", "codopant": "Ga", "share": 25}, "added_cations_1e14_per_cm2": {"Ga": 1.81, "Li": 5.44}, "method": "Learned potentials made this structure. NEP89 quenched the two films, and PET-MAD relaxed them, and then, with every mass set to 25 u, melted the middle of the stack at 5000 K, held it at 3200 K for 4.5 ps, cooled it to 1400 K in 9 ps and then to 100 K, and relaxed it. r²SCAN at 500 eV (PAW, Γ point, dipole correction) then relaxed it for up to 12 steps, towards 0.12 eV/Å. Atoms tagged 0 stayed where the potentials put them, and those tagged 2 moved as one body. The undoped stacks' and crystalline oxides' values were calculated beforehand in the DFT code, with the same PAW files. A threshold shift is the vacuum step of a blank, which is the same stack with a layer of HfO₂, less this stack's.", "check_against_measurements": "This method missed its check: for six elements, differences between mean shifts were 0.32 V off, where 0.25 was allowed and predicting no change gives 0.44. That supports a large change's direction, and not its size. The other quantities are unchecked. No measured shift was compared for Ga. No measured shift was compared for Li.", "limits": "There is no silicon channel, gate metal or fixed charge, and the layer was put at the interface by hand. The potentials have no explicit long-range electrostatics. PET-MAD's energies favour large dipoles more than r²SCAN's do, so it probably exaggerates differences between layers. The slab's free faces can set its gap. The melt's height is fixed by an assumed volume for each oxide, which the added thickness mostly repeats.", "note": "This is one small glass. Its step scatters from glass to glass by 0.6 to 1.2 V, depending on the layer, so only the mean of many is a prediction. A state's shares are as the DFT code divides it among the atoms, and another division would give other shares.", "zero_of_the_shifts": "The blank only adds HfO₂ to HfO₂, which should shift nothing, yet its vacuum step lies 0.26 ± 0.05 V from that of the stack with no layer, for an unknown cause. So the zero of these shifts is unsure by about that much, and those from the blank were mostly more negative than the measured ones.", "threshold_shift_of_all_cells_V": {"mean": -0.715, "standard_error": 0.075, "cells": 126, "mean_from_the_stack_with_no_layer": -0.449}, "r2SCAN": {"vacuum_step_hafnia_less_silica_eV": -0.896, "slab_gap_eV": 3.897, "highest_filled_state_shares": {"O": 0.94, "Si": 0.03, "Hf": 0.0, "Li": 0.02, "Ga": 0.0}, "lowest_empty_state_shares": {"O": 0.4, "Si": 0.0, "Hf": 0.6, "Li": 0.0, "Ga": 0.0}, "threshold_shift_V": -0.721, "largest_force_left_eV_per_angstrom": 0.37, "dopants": {"Ga": {"effective_coordination_number": 3.96, "oxygen_bond_angstrom": 1.846, "share_of_its_oxygens_on_Si": 0.75, "share_of_its_oxygens_on_Hf": 0.25}, "Li": {"effective_coordination_number": 3.22, "oxygen_bond_angstrom": 1.948, "share_of_its_oxygens_on_Si": 0.85, "share_of_its_oxygens_on_Hf": 0.35}}, "Si_O_Si_bridges": 41, "oxygens_on_one_Si": 14, "O_O_bonds": 0}, "structure_from_the_learned_potentials": {"cell_angstrom": [10.5, 10.5, 28.0], "elements": "O O O O Si O Si O O O O O Si O O Si Si Si O Si Si O O O Si O Si O O Si O O O Si O O O O O Si Si O O Si O O O O O Si Si O O O O O O Si Si O Si O O O Si Si O O Si O O Si O O Hf Hf O O O O O O O O O Hf Hf O Hf O Hf Hf Hf Hf O O Hf O Hf O O O O O O O O Hf Hf O Hf Hf Hf O O O Hf O O O O O O Hf O Hf O O O O O O Hf Hf O O O Hf O O O O Hf Hf O O Li Li Ga Ga Li O Li O Li O Li O", "tags": "10110000110111101011100100001110110111110001000101110100000011100101001011211212112221121211122221221211121222221122222121121111121221211112221211111111111111", "positions_angstrom": [[5.374, 7.777, 10.202], [8.443, 6.073, 7.956], [5.215, 4.299, 13.697], [2.416, 9.038, 12.509], [9.724, 2.888, 8.438], [2.887, 0.908, 8.142], [4.263, 3.494, 7.11], [10.034, 6.24, 5.946], [0.84, 9.145, 10.256], [8.422, 3.12, 12.09], [4.219, 4.968, 6.443], [9.304, 6.132, 10.639], [3.384, 1.805, 9.436], [4.604, 5.43, 10.813], [1.227, 4.737, 11.09], [7.697, 0.242, 5.968], [1.76, 3.331, 11.739], [8.454, 5.959, 6.323], [5.836, 10.376, 12.273], [9.686, 3.34, 13.092], [3.789, 3.716, 14.29], [3.634, 6.554, 8.305], [2.22, 6.694, 6.141], [6.516, 2.08, 10.68], [1.938, 1.7, 7.056], [7.77, 4.581, 5.733], [6.352, 8.117, 6.227], [4.83, 7.526, 6.083], [7.545, 4.289, 9.842], [5.884, 0.531, 10.845], [3.743, 2.28, 15.034], [3.028, 2.708, 6.354], [8.913, 8.795, 9.132], [8.76, 5.326, 9.352], [8.655, 2.882, 7.25], [9.05, 2.076, 9.692], [3.788, 6.866, 13.175], [3.118, 4.858, 15.282], [2.388, 2.369, 10.594], [7.927, 2.834, 10.6], [7.491, 9.409, 8.61], [9.236, 10.458, 5.524], [0.541, 7.594, 8.041], [1.723, 8.222, 11.28], [6.641, 9.567, 5.495], [3.904, 3.24, 8.702], [10.012, 4.357, 9.072], [6.802, 10.057, 9.915], [6.643, 8.289, 7.81], [4.179, 6.822, 9.894], [7.664, 7.144, 14.331], [0.724, 7.153, 11.995], [7.672, 0.173, 7.602], [2.75, 7.365, 10.446], [0.144, 10.117, 7.809], [0.609, 8.67, 5.64], [5.844, 3.1, 6.939], [0.024, 8.908, 8.889], [0.727, 7.261, 6.441], [7.322, 1.73, 5.415], [0.052, 5.751, 11.637], [9.35, 3.035, 14.593], [0.487, 2.584, 12.43], [1.306, 0.767, 5.884], [0.179, 10.134, 6.178], [3.006, 8.149, 13.772], [0.671, 2.4, 7.857], [10.072, 4.965, 12.988], [3.73, 6.478, 6.707], [7.495, 7.1, 5.681], [4.451, 0.858, 10.136], [7.357, 3.101, 6.322], [1.955, 2.183, 17.908], [10.096, 1.868, 18.972], [7.32, 7.146, 22.157], [0.781, 3.691, 18.542], [7.388, 8.479, 15.275], [8.468, 1.896, 22.584], [2.03, 5.162, 18.169], [8.794, 3.648, 20.772], [9.976, 0.343, 16.925], [8.345, 7.159, 17.474], [3.217, 5.393, 22.582], [0.82, 3.644, 20.579], [0.781, 8.896, 22.537], [0.815, 0.206, 18.381], [8.691, 1.929, 17.278], [8.469, 8.894, 22.585], [6.107, 3.622, 18.448], [6.068, 3.648, 20.572], [3.908, 8.867, 16.936], [3.698, 1.747, 17.009], [0.602, 7.068, 18.006], [7.32, 3.646, 22.158], [3.223, 8.9, 22.581], [6.027, 8.898, 22.526], [4.659, 8.898, 21.051], [9.956, 3.551, 17.056], [9.911, 8.897, 21.062], [3.222, 1.897, 22.58], [7.661, 5.749, 15.219], [3.539, 3.646, 20.764], [4.849, 5.448, 18.928], [5.136, 7.097, 16.914], [2.524, 7.44, 17.4], [3.544, 7.147, 20.772], [4.555, 3.662, 17.132], [4.659, 1.898, 21.051], [7.323, 0.145, 22.158], [0.778, 1.898, 22.539], [9.911, 1.898, 21.064], [2.073, 3.645, 22.161], [6.227, 0.198, 18.428], [10.472, 8.375, 16.434], [8.792, 7.15, 20.766], [6.023, 5.397, 22.529], [2.073, 7.146, 22.162], [6.07, 7.145, 20.57], [0.822, 7.149, 20.578], [7.358, 3.475, 16.725], [3.543, 0.149, 20.764], [10.062, 5.443, 18.875], [7.485, 0.39, 16.743], [2.078, 0.146, 22.163], [4.962, 0.165, 16.792], [6.466, 7.17, 18.497], [2.521, 10.287, 17.435], [10.459, 8.886, 18.883], [4.796, 1.812, 18.86], [0.775, 5.401, 22.53], [7.425, 9.061, 18.546], [8.465, 5.399, 22.581], [4.656, 5.396, 21.053], [3.696, 5.578, 17.174], [6.027, 1.899, 22.525], [4.901, 8.917, 18.831], [7.307, 5.262, 18.56], [8.609, 5.207, 16.947], [0.004, 5.874, 16.214], [8.796, 0.146, 20.772], [0.821, 0.146, 20.582], [6.07, 0.146, 20.572], [8.582, 9.12, 16.807], [9.907, 5.4, 21.057], [7.37, 1.936, 18.794], [2.773, 3.742, 12.961], [2.359, 5.745, 13.76], [5.491, 9.974, 14.047], [0.052, 7.283, 14.954], [5.19, 5.875, 12.577], [6.984, 3.982, 14.765], [9.182, 7.412, 13.803], [5.412, 3.989, 9.97], [6.632, 6.969, 13.057], [0.246, 4.049, 15.44], [3.873, 8.996, 14.847], [6.318, 8.508, 11.555], [1.778, 7.381, 14.495]]}, "structure_after_r2SCAN": {"cell_angstrom": [10.5, 10.5, 28.0], "elements": "O O O O Si O Si O O O O O Si O O Si Si Si O Si Si O O O Si O Si O O Si O O O Si O O O O O Si Si O O Si O O O O O Si Si O O O O O O Si Si O Si O O O Si Si O O Si O O Si O O Hf Hf O O O O O O O O O Hf Hf O Hf O Hf Hf Hf Hf O O Hf O Hf O O O O O O O O Hf Hf O Hf Hf Hf O O O Hf O O O O O O Hf O Hf O O O O O O Hf Hf O O O Hf O O O O Hf Hf O O Li Li Ga Ga Li O Li O Li O Li O", "tags": "10110000110111101011100100001110110111110001000101110100000011100101001011211212112221121211122221221211121222221122222121121111121221211112221211111111111111", "positions_angstrom": [[5.154, 8.031, 10.196], [8.443, 6.073, 7.956], [5.05, 4.784, 13.592], [2.388, 9.281, 12.262], [9.724, 2.888, 8.438], [2.887, 0.908, 8.142], [4.263, 3.494, 7.11], [10.034, 6.24, 5.946], [0.727, 9.111, 10.296], [8.468, 3.244, 12.003], [4.219, 4.968, 6.443], [9.304, 6.159, 10.682], [3.341, 1.825, 9.424], [4.653, 5.587, 10.715], [1.034, 4.698, 11.035], [7.697, 0.242, 5.968], [1.678, 3.326, 11.64], [8.454, 5.959, 6.323], [5.895, 10.522, 12.239], [9.651, 3.315, 13.112], [3.62, 4.084, 14.017], [3.634, 6.554, 8.305], [2.22, 6.694, 6.141], [6.508, 2.18, 10.614], [1.938, 1.7, 7.056], [7.77, 4.581, 5.733], [6.352, 8.117, 6.227], [4.83, 7.526, 6.083], [7.548, 4.346, 9.803], [5.892, 0.638, 10.803], [3.618, 2.656, 14.75], [3.028, 2.708, 6.354], [8.904, 8.782, 9.11], [8.79, 5.358, 9.36], [8.655, 2.882, 7.25], [9.044, 2.081, 9.683], [3.838, 7.277, 13.055], [2.693, 5.159, 14.9], [2.213, 2.342, 10.465], [7.934, 2.9, 10.548], [7.491, 9.409, 8.61], [9.236, 10.458, 5.524], [0.541, 7.594, 8.041], [1.695, 8.233, 11.247], [6.641, 9.567, 5.495], [3.904, 3.24, 8.702], [10.012, 4.357, 9.072], [6.79, 10.116, 9.884], [6.643, 8.289, 7.81], [4.111, 6.927, 9.846], [7.713, 7.609, 13.924], [0.863, 7.075, 12.109], [7.672, 0.173, 7.602], [2.623, 7.325, 10.367], [0.144, 10.117, 7.809], [0.609, 8.67, 5.64], [5.844, 3.1, 6.939], [0.024, 8.908, 8.889], [0.727, 7.261, 6.441], [7.322, 1.73, 5.415], [0.006, 5.75, 11.725], [9.102, 2.763, 14.481], [0.503, 2.596, 12.517], [1.306, 0.767, 5.884], [0.179, 10.134, 6.178], [3.113, 8.62, 13.582], [0.671, 2.4, 7.857], [10.073, 4.96, 13.126], [3.73, 6.478, 6.707], [7.495, 7.1, 5.681], [4.428, 0.946, 10.166], [7.357, 3.101, 6.322], [1.804, 2.703, 17.549], [9.939, 2.451, 18.53], [7.144, 7.71, 21.72], [0.602, 4.205, 18.112], [7.405, 8.988, 14.774], [8.292, 2.46, 22.147], [1.9, 5.653, 17.765], [8.618, 4.211, 20.334], [9.856, 0.867, 16.516], [8.196, 7.727, 17.056], [3.042, 5.956, 22.145], [0.644, 4.207, 20.142], [0.605, 9.459, 22.1], [0.657, 0.797, 17.979], [8.592, 2.476, 16.529], [8.293, 9.458, 22.148], [6.014, 4.169, 18.005], [5.893, 4.212, 20.135], [3.76, 9.401, 16.624], [3.551, 2.23, 16.692], [0.494, 7.653, 17.685], [7.144, 4.21, 21.721], [3.048, 9.464, 22.144], [5.852, 9.461, 22.089], [4.484, 9.462, 20.614], [9.92, 4.132, 16.503], [9.736, 9.46, 20.625], [3.047, 2.46, 22.143], [7.647, 6.26, 14.84], [3.363, 4.21, 20.326], [4.674, 6.001, 18.498], [4.983, 7.618, 16.487], [2.414, 7.99, 17.191], [3.368, 7.711, 20.334], [4.463, 4.222, 16.669], [4.483, 2.462, 20.614], [7.147, 0.709, 21.721], [0.603, 2.462, 22.102], [9.735, 2.461, 20.626], [1.897, 4.209, 21.724], [6.162, 0.788, 18.004], [10.394, 8.972, 16.07], [8.616, 7.713, 20.329], [5.847, 5.961, 22.092], [1.897, 7.71, 21.725], [5.894, 7.709, 20.133], [0.646, 7.713, 20.14], [7.262, 4.111, 16.294], [3.367, 0.713, 20.327], [9.904, 5.989, 18.45], [7.354, 0.885, 16.218], [1.902, 0.71, 21.726], [4.848, 0.69, 16.46], [6.313, 7.725, 18.069], [2.38, 10.842, 17.049], [10.26, 9.464, 18.485], [4.672, 2.4, 18.459], [0.599, 5.964, 22.093], [7.278, 9.623, 18.116], [8.29, 5.963, 22.144], [4.481, 5.96, 20.616], [3.54, 6.085, 16.792], [5.851, 2.463, 22.088], [4.759, 9.438, 18.438], [7.165, 5.835, 18.163], [8.553, 5.777, 16.597], [-0.044, 6.511, 15.892], [8.62, 0.71, 20.335], [0.646, 0.709, 20.145], [5.895, 0.709, 20.135], [8.496, 9.664, 16.408], [9.731, 5.963, 20.62], [7.251, 2.503, 18.212], [2.878, 3.835, 12.579], [2.266, 6.374, 13.521], [5.837, 10.286, 14.08], [0.089, 7.89, 14.622], [5.193, 6.264, 12.382], [6.608, 4.716, 14.654], [9.249, 7.807, 13.41], [5.391, 4.031, 10.036], [6.688, 7.316, 12.681], [0.682, 4.921, 15.152], [3.972, 9.548, 14.554], [6.247, 8.749, 11.445], [1.894, 7.944, 14.429]]}, "run_times": ["melt and quench of 2 cells with the learned potential PET-MAD, 64 runs (158 atoms): 2,067 to 6,569 s each on 4 vCPUs (AMD EPYC, Intel Xeon).", "r²SCAN relaxation, 126 runs (158 atoms): 96 to 869 s each on 16 vCPUs (AMD EPYC, Intel Xeon).", "HSE06 single point, 4 runs (158 atoms): 362 to 880 s each on 16 vCPUs (AMD EPYC, Intel Xeon)."]}